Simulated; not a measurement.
{"formula": "Ca4ZnO5", "space_group": "I4", "property": "vacancy", "of": {"defect": "Zn vacancy", "charge": 0}, "method": {"name": "r²SCAN supercell, relaxed in a fixed cell", "program": "dft", "known_error": "In 25 pure metals the vacancy's energy was 0.3 eV from the measured one on average and up to 1.1 eV off, and five vacancies other than O's in compounds with a gap were 0.2 to 1.1 eV too low; no alloy or metallic compound was checked, and of magnetic compounds only two oxides, whose O vacancies were 0.3 and 0.9 eV too high."}, "notes": ["It is in a supercell of 80 atoms that repeats every 10.4 Å.", "In the compound the chemical potential of Zn is at most its element's, and wherever it is lower, the vacancy costs less by as much.", "Only the neutral defect was calculated, though in a crystal with a gap a charged one may cost less.", "The remaining notes are on the crystal's structure and ground state.", "The gap in r²SCAN is typically 20 to 30% too narrow, by our tests."], "caution": "Some of these results are doubtful; see the notes after them.", "structure": {"cell": {"a": 7.385, "c": 4.776}, "sites": [["Ca", "8c", 0.1011, 0.2965, 0], ["Zn", "2a", 0, 0, 0.4659], ["O", "2a", 0, 0, 0.0358], ["O", "8c", 0.0942, 0.2891, 0.5036]], "relaxed_in": "r²SCAN", "starting_structure": "a calculated one from the Alexandria database"}, "values": {"formation_energy_with_its_atom_put_in_its_element_eV": 4.97, "the_same_with_no_atom_moved_eV": 6.38, "element_as": "hcp Zn (space group P6_3/mmc)", "change_of_net_moment_muB": 2.0}, "ground_state": {"method": "r²SCAN", "program": "dft", "energy_above_hull_meV_per_atom": 61, "magnetic_order": "none"}, "notes_on_the_results": {"notes": ["Relaxing moves the nearest atoms: 5 O by 0.23 to 0.62 Å outwards. The only distance that shortens by 0.4 Å or more, to under 3.6 Å, is O–Zn, from 2.72 to 1.94 Å.", "The crystal's gap in r²SCAN is 3.88 eV, and the vacancy leaves 2.0 empty states about 0.1 eV above the valence band.", "Many real oxides, nitrides and halides trap a hole on one or two anions beside a cation's vacancy, and a functional without exact exchange tends to spread it. So such a vacancy's empty levels may lie much deeper in the gap, and nothing here shows that it is a shallow acceptor.", "A learned potential (PET-OMat) gave DFT its first guess, and found no other low minimum by pushing the atoms around this vacancy. From the undistorted crystal, DFT reached the same energy. Two further starting structures for DFT had a new bond between two of the vacancy's anions. Those gave no clearly lower form. Also relaxed: the same site from a starting structure with bonded anions, 1.24 eV higher (its largest move is O's 1.89 Å, its shortest new contact is O–O at 1.50 Å and its highest filled level lies about 0.4 eV above the valence band); the same site from a starting structure with bonded anions, 1.27 eV higher (its largest move is O's 1.80 Å, its shortest new contact is O–O at 1.50 Å and its highest filled level lies about 0.5 eV above the valence band)."]}, "run_times": {"this_property": ["The learned potential PET-OMat, relaxations of a supercell with a vacancy (79 atoms, 1 defect position): 41 s on 16 vCPUs (AMD EPYC).", "r²SCAN relaxation in a fixed cell, 7 runs (9 k-points): from 27 s (80 atoms, 5 steps) to 75 s (79 atoms, spin-polarised, 6 steps) on 16 vCPUs (AMD EPYC), summing to 6.0 min.", "r²SCAN single point, 14 runs (79 atoms, spin-polarised): from 30 s to 73 s (both of those: 9 k-points) on 16 vCPUs (AMD EPYC), summing to 12 min.", "r²SCAN single point, 2 runs (10 atoms): 8 s (72 k-points) and 15 s (128 k-points) on 4 vCPUs (AMD EPYC).", "Together these used 5.0 vCPU-hours.", "Its runs, timed or not, include those on the perfect crystal, but not any shared ones behind its element's energy."]}}